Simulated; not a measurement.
{"property": "core-level binding energies and their shifts (XPS)", "surface": "amorphous HfO₂ with 6.7 OH per nm²", "species": "What this step leaves on the surface.", "step": "First ligand exchange, on amorphous HfO₂ with 6.7 OH per nm²: MoO₂Cl₂ binds at O–H and loses Cl as HCl", "equation": "O–H* + MoO₂Cl₂ → O–MoO₂Cl* + HCl", "notation": "A star marks what is bound to the surface.", "molecules": ["MoO₂Cl₂, dichlorodioxomolybdenum", "HCl, hydrogen chloride"], "structure_from": "r²SCAN+rVV10 in our DFT code relaxed it, after a search with a learned potential. In that functional the step's energy is -1.22 eV, where a negative one is downhill. That doesn't show that the step occurs, and the product may have lower forms.", "series": ["Core levels after a step on several surfaces: MoO₂Cl₂ binds at X–H and loses Cl as HCl, changing the surface"], "slab": "The slab was cut from a glass that the learned potential PET-MAD-S 1.6 quenched from the melt, and that r²SCAN+rVV10 relaxed to zero stress. Its lower part is held, and carries three split water molecules. That potential placed the water, and annealed the slab, and r²SCAN+rVV10 then chose among several forms. Here its cell has 65 O, 28 Hf, 13 H, Mo and Cl in all, on 1.19 nm², which makes 0.84 of the added species per nm². This is one patch of 1.2 nm² of one glass, whose sites differ from each other and from other patches'.", "definition": "A binding energy is the energy that takes one electron out of that atom's core shell, with the other electrons relaxed and the nuclei held, as in the main line of an X-ray photoelectron spectrum (XPS). It counts from the clean face's vacuum level, with the substrate's own lines held where they are on the clean face, as spectra are aligned in practice. A measured spectrum counts from the sample's Fermi level, and so lies several eV lower, so it's the distances between the lines here, the substrate's included, that compare with one. A shift is this line less the other, so that a positive one is a higher binding energy. Its initial-state part is the change in the depth of the shell's Kohn–Sham level without a hole, and its final-state part is the rest, which is negative where the hole is better screened. Satellites, multiplets and vibrations are left out.", "method": "Plane-wave PAW DFT in VASP 6.6.1, in r²SCAN, HSE06 and PBEsol, all on that one structure, with a cutoff of 450 eV, real-space projectors, Gaussian smearing of 0.05 eV, the Γ point, and the Coulomb kernel cut off across the vacuum. The PAW files are O, Hf_sv_GW, H, Mo_sv and Cl_GW. Each energy is the difference of two self-consistent total energies, with and without the hole (ΔSCF). The hole is spherical and has no spin, and the rest of the core is frozen. The runs have no spin. The electron leaves the slab. Our own classical correction turns the thin slab, with a hole in every cell, into a thick solid with one hole. It treats the hole as a charge in a layered dielectric (after Komsa and Pasquarello, Phys. Rev. Lett. 110, 095505, 2013), whose permittivity is the slab's own answer to a field in r²SCAN. With a hole the bands' fillings are held, with few or no empty bands, so VASP's warnings of too few bands and of their order are expected. The energy is minimised until a step gains under 3 meV, or for at most 16 steps (twice, if those still gain over 30), in PBEsol from the ground state's orbitals, and then in each other functional from the last one's. That aims at the state which grows out of the ground state, though where the hole pulls an empty level down, electrons can drift into it. Charges are Bader's, from critic2, and count the hole's own. They're only a rough guide to a shift, since a hole makes its atom's basin swell, and the border between two atoms of one element moves easily. So a species' gain of Bader electrons overstates what the hole draws from the slab, most of all where its atom is bonded to the surface. A bond here is a distance within about 0.4 Å of the sum of two covalent radii.", "scale": "", "known_errors": "Our lab check was on OH, water and small molecules on oxides, half of them on TiO₂. r²SCAN missed 14 measured shifts between two lines of one element in one sample by 0.30 eV on average, or 11% of their mean size (HSE06 by 0.31 eV and PBEsol by 0.29 eV), and by 1.1 at most, and had the right sign in 14 of the 14 of 0.2 eV or more. It missed 4 distances between lines of unlike elements by 0.34 eV on average, or 0.16% (HSE06 by 0.26 eV and PBEsol by 0.53 eV), and by 0.5 at most. That met our own marks. It had no case like this one, with such a species on this sort of substrate, so these values' errors may be larger. A transition metal's own line in a compound is less sure: r²SCAN missed 6 measured shifts of Ti, Cr, Fe and Co between gases by 0.45 eV on average, or 18% (HSE06 by 0.30 eV). The scale of Mo and Hf is set in a metallic crystal, and carries over to other materials less well. On such scales r²SCAN's binding energies of gases were off from measurements by -0.1 to +0.1 eV for Sn, -1.2 to -0.3 eV for Ti, -1.1 to -0.3 eV for Cr, +0.3 to +0.4 eV for Fe and +0.2 to +0.9 eV for Co (at most 0.3%), and no other element was tested. A distance between such a line and another element's has that error too, and shifts between like compounds should be surer. On the molecules by which we chose the PAW files, r²SCAN's shifts differed on average from those of all-electron PySCF, whose whole core relaxes, by 0.17 eV for Mo (3%; 4 molecules; 0.04 eV in the final-state part alone), 0.03 eV for O (2%; 8 molecules; 0.05 eV in the final-state part alone), 0.09 eV for Cl (3%; 7 molecules; 0.03 eV in the final-state part alone) and 0.04 eV for Hf (2%; 3 molecules; 0.25 eV in the final-state part alone). In tests on a few insulators and semiconductors, a line moved by 0.03 eV on average and 0.16 at most with the holes twice as far apart, at the same coverage (21 holes, in PBEsol); by 0.03 eV on average and 0.10 at most with a thicker slab (9 holes, in PBEsol); by 0.01 eV on average and 0.08 at most with a finer k-mesh (15 holes, in PBEsol); by 0.03 eV on average and 0.13 at most with a cutoff of 600 eV and exact projectors (9 holes, in r²SCAN). Between our thin slabs of one compound, the distance of the substrate's own lines from each other varies by up to about 0.4 eV (0.7 in SrTiO₃). No shift of a surface species from a free molecule was checked against measurements, and such a one also has the error of the face's vacuum level. The lines are for this coverage, and include the field of the species in the other cells. In three PBEsol tests outside metals, a quarter of the coverage moved a line by 0.14 to 0.37 eV, or 14 to 27% of the species' change to the vacuum level. A line also depends on its structure: bonds 0.02 Å shorter moved one molecule's Hf 4f by 0.22 eV.", "substrate": {"about": "Its own lines are of a hole on one atom near the clean slab's middle, which is only 6 Å under its outermost atoms, moved by their initial-state shifts to the mean of that element's atoms there.", "binding_energy_eV": {"Hf 4f7/2": {"r²SCAN": 20.53, "HSE06": 20.5, "PBEsol": 20.19}, "O 1s": {"r²SCAN": 534.35, "HSE06": 534.35, "PBEsol": 534.51}}, "standard_deviation_of_those_atoms'_levels_in_r²SCAN_eV": {"Hf": 0.2, "O": 0.3}, "electronic_permittivity_in_the_slab's_middle_in_r²SCAN": 4.4, "change_of_the_vacuum_level_from_the_clean_face's_in_r²SCAN_eV": 1.04}, "lines": [{"line": "Mo 3d5/2", "atom": "Mo1", "which_is": "Mo in ClMoO2, bonded to 2 O and Cl, and to 2 O of the surface", "atoms_like_it_with_itself": 1, "bond_lengths_ang": {"O": [1.68, 1.79], "Cl": [2.45], "surface O": [1.79, 2.12]}, "height_over_the_clean_face's_outermost_heavy_atom_ang": 0.0, "doubt": "Its energy was slow to settle, probably as electrons drifted into a level that the hole pulls down. So every functional's value may include some or all of that transfer, and a measured line may be split, or lie higher. The functionals differ by over 1 eV, which is far more than usual.", "binding_energy_eV": {"r²SCAN": 236.96, "HSE06": 237.74, "PBEsol": 236.44}, "shifts": [{"from": "free MoO2Cl2's Mo bonded to 2 O and 2 Cl", "eV": {"r²SCAN": -2.66, "HSE06": -2.53, "PBEsol": -2.7}, "initial-state_part_in_r²SCAN_eV": -1.21, "final-state_part_in_r²SCAN_eV": -1.45}], "in_r²SCAN": {"bader_charge_without_and_with_the_hole_e": [2.63, 2.34], "species'_gain_of_bader_electrons_with_the_hole": 0.57, "correction_for_the_hole's_images_already_included_eV": 2.82}}, {"line": "O 1s", "atom": "O2", "which_is": "O in ClMoO2, bonded to Mo, and to Hf of the surface", "atoms_like_it_with_itself": 1, "bond_lengths_ang": {"Mo": [1.79], "surface Hf": [2.15]}, "height_over_the_clean_face's_outermost_heavy_atom_ang": -0.9, "binding_energy_eV": {"r²SCAN": 535.01, "HSE06": 535.02, "PBEsol": 535.11}, "shifts": [{"from": "the substrate's own line", "eV": {"r²SCAN": 0.66, "HSE06": 0.67, "PBEsol": 0.6}, "initial-state_part_in_r²SCAN_eV": 0.74, "final-state_part_in_r²SCAN_eV": -0.08}, {"from": "free MoO2Cl2's O bonded to Mo", "eV": {"r²SCAN": -3.39, "HSE06": -3.42, "PBEsol": -3.36}, "initial-state_part_in_r²SCAN_eV": -2.15, "final-state_part_in_r²SCAN_eV": -1.24}], "in_r²SCAN": {"bader_charge_without_and_with_the_hole_e": [-1.0, -0.65], "species'_gain_of_bader_electrons_with_the_hole": 0.35, "correction_for_the_hole's_images_already_included_eV": 2.79}}, {"line": "Cl 2p3/2", "atom": "Cl3", "which_is": "Cl in ClMoO2, bonded to Mo", "atoms_like_it_with_itself": 1, "bond_lengths_ang": {"Mo": [2.45]}, "hydrogen_bonds": ["accepted from O, 2.28 Å from the H"], "height_over_the_clean_face's_outermost_heavy_atom_ang": 0.5, "binding_energy_eV": {"r²SCAN": 203.2, "HSE06": 203.27, "PBEsol": 203.25}, "shifts": [{"from": "free MoO2Cl2's Cl bonded to Mo", "eV": {"r²SCAN": -3.35, "HSE06": -3.32, "PBEsol": -3.32}, "initial-state_part_in_r²SCAN_eV": -2.22, "final-state_part_in_r²SCAN_eV": -1.13}], "in_r²SCAN": {"bader_charge_without_and_with_the_hole_e": [-0.63, 0.06], "species'_gain_of_bader_electrons_with_the_hole": 0.22, "correction_for_the_hole's_images_already_included_eV": 2.89}}, {"line": "O 1s", "atom": "O4", "which_is": "O in ClMoO2, bonded to Mo", "atoms_like_it_with_itself": 1, "bond_lengths_ang": {"Mo": [1.68]}, "height_over_the_clean_face's_outermost_heavy_atom_ang": 1.5, "binding_energy_eV": {"r²SCAN": 535.34, "HSE06": 535.44, "PBEsol": 535.39}, "shifts": [{"from": "the substrate's own line", "eV": {"r²SCAN": 0.99, "HSE06": 1.09, "PBEsol": 0.87}, "initial-state_part_in_r²SCAN_eV": 1.13, "final-state_part_in_r²SCAN_eV": -0.14}, {"from": "free MoO2Cl2's O bonded to Mo", "eV": {"r²SCAN": -3.05, "HSE06": -3.0, "PBEsol": -3.08}, "initial-state_part_in_r²SCAN_eV": -1.76, "final-state_part_in_r²SCAN_eV": -1.29}], "in_r²SCAN": {"bader_charge_without_and_with_the_hole_e": [-0.78, -0.5], "species'_gain_of_bader_electrons_with_the_hole": 0.39, "correction_for_the_hole's_images_already_included_eV": 2.87}}, {"line": "O 1s", "atom": "O5", "which_is": "surface O bonded to H and Hf, and to Mo of the species", "atoms_like_it_with_itself": 1, "bond_lengths_ang": {"H": [0.97], "Hf": [2.21], "species Mo": [2.12]}, "hydrogen_bonds": ["accepted from O, 2.18 Å from the H"], "height_over_the_clean_face's_outermost_heavy_atom_ang": -1.8, "binding_energy_eV": {"r²SCAN": 536.39, "HSE06": 536.43, "PBEsol": 536.38}, "shifts": [{"from": "the substrate's own line", "eV": {"r²SCAN": 2.04, "HSE06": 2.08, "PBEsol": 1.87}, "initial-state_part_in_r²SCAN_eV": 1.21, "final-state_part_in_r²SCAN_eV": 0.83}], "in_r²SCAN": {"bader_charge_without_and_with_the_hole_e": [-1.28, -0.84], "correction_for_the_hole's_images_already_included_eV": 2.67}}, {"line": "Hf 4f7/2", "atom": "Hf6", "which_is": "surface Hf bonded to 6 O, and to O of the species", "atoms_like_it_with_itself": 1, "bond_lengths_ang": {"O": [2.05, 2.09, 2.14, 2.21, 2.21, 2.22], "species O": [2.15]}, "height_over_the_clean_face's_outermost_heavy_atom_ang": -3.0, "binding_energy_eV": {"r²SCAN": 21.02, "HSE06": 21.02, "PBEsol": 20.64}, "shifts": [{"from": "the substrate's own line", "eV": {"r²SCAN": 0.49, "HSE06": 0.52, "PBEsol": 0.45}, "initial-state_part_in_r²SCAN_eV": 0.43, "final-state_part_in_r²SCAN_eV": 0.06}], "in_r²SCAN": {"bader_charge_without_and_with_the_hole_e": [2.68, 2.83], "correction_for_the_hole's_images_already_included_eV": 2.49}}, {"line": "O 1s", "atom": "O7", "which_is": "surface O bonded to Hf, and to Mo of the species", "atoms_like_it_with_itself": 1, "bond_lengths_ang": {"Hf": [2.14], "species Mo": [1.79]}, "height_over_the_clean_face's_outermost_heavy_atom_ang": 0.0, "binding_energy_eV": {"r²SCAN": 535.54, "HSE06": 535.57, "PBEsol": 535.62}, "shifts": [{"from": "the substrate's own line", "eV": {"r²SCAN": 1.19, "HSE06": 1.22, "PBEsol": 1.11}, "initial-state_part_in_r²SCAN_eV": 1.19, "final-state_part_in_r²SCAN_eV": 0.0}], "in_r²SCAN": {"bader_charge_without_and_with_the_hole_e": [-1.05, -0.66], "correction_for_the_hole's_images_already_included_eV": 2.82}}], "agreement_of_the_functionals": {"shifts_whose_sign_they_agree_on": 9, "shifts_whose_sign_they_disagree_on": 0, "their_mean_span": "0.11 eV, or 6% of the shifts' mean size"}, "clean_face's_top_atoms'_binding_energies_in_r²SCAN_eV": ["O bonded to H and 2 Hf, 2.6 Å deep: 535.39", "O bonded to H and 2 Hf, 1.3 Å deep: 536.52", "Hf bonded to 6 O, 3.3 Å deep: 20.79", "O bonded to H and Hf, 1.5 Å deep: 535.20", "Hf bonded to 7 O, 3.3 Å deep: 20.74", "O bonded to 3 Hf, 3.4 Å deep: 534.43", "O bonded to 4 Hf, 3.5 Å deep: 533.94", "O bonded to 4 Hf, 3.2 Å deep: 534.44"], "structure": {"about": "In Å, with z along the outward normal. The atoms with lines are numbered, and the rest of the species and the slab's nearest atoms follow.", "cell_ang": [[11.045, 0.0, 0.0], [-0.301, 10.819, 0.0], [0.0, 0.0, 25.0]], "atoms": ["Mo1 0.00 0.00 0.00", "O2 1.42 -0.52 -0.94", "Cl3 -1.71 1.69 0.46", "O4 0.66 0.21 1.53", "O5 -0.10 1.11 -1.80", "Hf6 1.22 -0.15 -3.06", "O7 -1.11 -1.40 -0.02", "H -0.98 1.44 -2.02", "O 3.27 0.02 -2.94", "O 0.54 0.04 -5.02", "Hf -2.07 -2.18 -1.77", "O -0.43 -1.46 -2.72", "H -0.07 3.21 -1.23", "O 1.73 1.93 -3.63", "O 2.04 -2.11 -3.70", "H -3.06 0.19 -0.59", "H -0.65 -3.87 -0.12", "H -0.50 -1.87 -3.66", "O -3.24 -0.39 -1.35", "O -1.17 -3.98 -0.91", "O 0.07 4.04 -1.71", "H -3.49 3.65 -0.98", "Hf 3.99 -1.67 -3.93", "Hf 1.16 1.85 -5.74", "Hf 3.94 1.78 -3.76", "O -3.05 3.82 -1.82", "O -0.47 -2.58 -4.91", "O -3.90 -3.23 -1.26"]}, "run_times": ["the ground state of a slab in VASP, in PBEsol and then r²SCAN and then HSE06, with its answer to a field (108 atoms): 1,918 s on 16 vCPUs (Intel Xeon).", "a core hole of a slab in VASP, in PBEsol and then r²SCAN and then HSE06, 7 runs (108 atoms): 1,021 to 2,034 s each on 16 vCPUs (AMD EPYC, Intel Xeon)."]}